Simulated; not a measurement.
{"formula": "Mg2PN3", "space_group": "Cmc2_1", "property": "piezoelectric response", "method": {"name": "r²SCAN, from the Berry phases and stresses of strained cells, the Born charges and the vibrations at Γ, at 0 K", "program": "dft", "known_error": "In our tests of r²SCAN on three crystals like wurtzite, d₃₃ was 2 to 20% from the measured one, and a soft crystal's coefficients, or those whose electrons' and atoms' parts largely cancel, can be much further off."}, "notes": ["The coefficients are the independent ones of one domain, in Voigt's notation, with x along a and y in the plane of a and b. e is for a held strain, and d for a free crystal.", "The remaining notes are on the crystal's structure and ground state.", "The gap in r²SCAN is typically 20 to 30% too narrow, by our tests."], "structure": {"cell": {"a": 9.724, "b": 5.653, "c": 4.707}, "sites": [["Mg", "8b", 0.1633, 0.1662, 0], ["P", "4a", 0, 0.338, 0.4778], ["N", "4a", 0, 0.3901, 0.1233], ["N", "8b", 0.1405, 0.1969, 0.5496]], "relaxed_in": "r²SCAN", "starting_structure": "a calculated one from the Materials Project"}, "values": {"largest_longitudinal_e_C_per_m2": 2.6, "largest_longitudinal_d_pC_per_N": 20.0, "largest_shear_d_pC_per_N": 22.1, "size_of_hydrostatic_d_pC_per_N": 5.4, "largest_longitudinal_g_mV_m_per_N": 113, "largest_thickness_coupling_k2_percent": 22.0, "largest_shear_thickness_coupling_k2_percent": 24.0, "largest_clamped_film_e31f_C_per_m2": 2.29, "largest_harvesting_figure_GPa": 35.9, "e_C_per_m2": {"e15": 0.26, "e24": 0.06, "e31": 0.82, "e32": 0.84, "e33": -2.6}, "d_pC_per_N": {"d15": 2.3, "d24": 0.4, "d31": 6.1, "d32": 8.5, "d33": -20.0}, "elastic_constants_GPa": {"C11": 316, "C12": 112, "C13": 102, "C22": 294, "C23": 117, "C33": 210, "C44": 139, "C55": 111, "C66": 76.5}}, "ground_state": {"method": "r²SCAN", "program": "dft", "energy_above_hull_meV_per_atom": 0, "magnetic_order": "none"}, "notes_on_the_results": {"notes": ["The longitudinal e is largest in size along c, at −2.60 C/m². Of that, +0.30 comes from the electrons with the atoms held, and −2.90 from the atoms' shifts, to which the vibration at 275 cm⁻¹ (60% Mg, 24% N and 17% P, by kinetic energy) gives −2.06.", "A plate's most nearly longitudinal thickness vibration has a coupling k² of up to 22.0%, with the plate's normal along c. Along it, the static permittivity with the cell held is 12.9, and the stiffness against stretching is 210 GPa. A shear thickness vibration's k² is up to 24.0%, with the normal along (x, y, z) = (0.00, 0.59, 0.81).", "In a film that its substrate holds in the plane, the transverse coefficient e₃₁,f, which is the charge on its faces for a stretch in the plane, is up to 2.29 C/m² in size, with the film's normal along c. The harvesting figure e₃₁,f²/ε is up to 35.9 GPa, with the normal along c, where the film's relative permittivity is 16.5.", "In size, the largest longitudinal d is 20.0 pC/N, along c. The largest voltage coefficient g of a plate with electrodes on its faces, which is d over the free crystal's permittivity, both along its normal, is 113 mV m/N, along c. The largest shear coefficient of any cut is 22.1 pC/N in size, with the field along (x, y, z) = (0.00, 0.57, 0.82), and the shear in a plane that contains the field. The hydrostatic coefficient, which is the polarisation that an equal pressure on all sides gives, is 5.4 pC/N in size. For a field along the polar axis, in whichever sense gives the larger result, the least of the three principal strain coefficients is −8.5 pC/N."]}, "run_times": {"this_property": ["r²SCAN DFPT Γ-point phonons, permittivity and Born charges with their ground state (12 atoms, 72 k-points, 288-point k-mesh for the field's response in a reduced basis): 3.3 min on 16 vCPUs (AMD EPYC).", "r²SCAN single point with Berry-phase polarisation, 7 runs (12 atoms, 150 k-points): 24 to 53 s each on 4 vCPUs, summing to 5.5 min.", "Together these used 75 vCPU-minutes."]}}